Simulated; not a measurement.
{"formula": "CaRhPdAl5", "space_group": "Imm2", "property": "optical response and colour of a metal", "method": {"name": "r²SCAN", "program": "dft", "known_error": "In our tests on 21 metals, its reflectance near 633 nm missed the measured one by 4 percentage points in the median, but by 19 to 28 in copper, TiN and AuAl₂, and in an earlier test by 38 in VN."}, "notes": ["The spectrum is that of independent particles, without local fields or spin–orbit coupling. The free electrons' damping isn't calculated, but taken as 0.1 eV. The transitions between bands are smeared by 0.1 eV, and their lifetimes, which would smooth peaks and dips, are left out.", "A reflectance is a flat surface's at normal incidence, and the colour is that of its mirror reflection in daylight. They and ε are means over polarisations. The film is free-standing and has that mean ε, and the sunlight is AM1.5G. The sphere is far smaller than the wavelength, and a value for a range is a mean over photon energy.", "The lowest plasmon is taken as the first energy at which ε₁ rises through zero with an ε₂ under 2, or under 5 if that zero is sharp. The strongest peak of energy loss can lie far higher. Over 8 eV ε₁ often grazes zero, so the plasmon can be many eV wide, and another zero could have counted. Its energy hasn't been tested against measurement."], "values": {"unscreened_plasma_energy_of_free_electrons_eV": 4.95, "least_unscreened_plasma_energy_over_polarisations_eV": 4.23, "polarisation_of_plasmon_and_onset": "along a", "lowest_plasmon_eV": 15.1, "interband_onset_eV": null, "reflectance_percent": {"450 nm": 53, "550 nm": 56, "633 nm": 61, "650 nm": 61}, "permittivity_at_633_nm": {"ε1": -7.2, "ε2": 15}, "interband_ε2": {"0.5 eV": 85, "0.75 eV": 48, "1 eV": 41, "1.25 eV": 32, "1.5 eV": 19, "2 eV": 15, "3 eV": 11, "5 eV": 5.9}, "plasmonic_quality_−ε1/ε2_at_633_nm": 0.46, "colour_CIELAB": {"L*": 80, "a*": 2, "b*": 4, "C*": 5}, "sunlight_absorbed_by_an_opaque_piece_percent": 34, "daylight_through_a_10_nm_film_percent": 31, "width_of_hyperbolic_range_eV": 0.0, "absorption_of_a_small_sphere_in_water_um2_per_um3": {"400 to 700 nm": 21, "700 to 1350 nm": 4.7}, "mean_interband_ε2_from_800_to_2500_nm": 42}, "structure": {"cell": {"a": 3.967, "b": 7.373, "c": 9.853}, "sites": [["Ca", "2a", 0, 0, 0], ["Rh", "2b", 0, 0.5, 0.2403], ["Pd", "2b", 0, 0.5, 0.755], ["Al", "2b", 0, 0.5, 0.9997], ["Al", "4d", 0, 0.1865, 0.6547], ["Al", "4d", 0, 0.1932, 0.3474]], "relaxed_in": "r²SCAN", "starting_structure": "a calculated one from the Open Quantum Materials Database"}, "ground_state": {"method": "r²SCAN", "program": "dft", "energy_above_hull_meV_per_atom": 77, "magnetic_order": "none"}, "notes_on_the_results": {"notes": ["The free electrons' plasma energy is 4.95 eV (5.7 along a, 4.2 along b and 4.8 along c). The plasmon is given for light polarised along a, where the crystal conducts best. With the transitions between bands, the lowest plasmon lies at 15.10 eV, where that polarisation's ε₁ rises through zero and ε₂, with the free electrons' part, is 0.58.", "For light polarised along a, the ε₂ of the transitions between bands is already over 1 at 0.3 eV, the lowest energy that is looked at, so no onset is given. A clear window, in which it stays under 1 just above the plasmon, is looked for only where the plasmon lies under 5 eV.", "At 633 nm, depending on the polarisation, it reflects 61% along a, 64% along b and 57% along c, a contrast of 8 points by the unrounded values.", "The absorption of a small sphere of it in water has no strong, clear peak between 0.5 and 5 eV, but rises to 92 μm² per μm³ by 5 eV. The sphere's plasmon needs ε₁ near −3.5 and a small ε₂."]}, "run_times": {"this_property": ["r²SCAN single point with independent-particle optics (8 atoms, 432 k-points, 216-point k-mesh for the optics, 90 bands, k·p interpolation between the k-points): 96 s on 4 vCPUs (Intel Xeon)."]}}